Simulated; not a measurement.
{"formula": "Sc2Mg3Zr", "space_group": "P4/mmm", "property": "orbital make-up of the electronic states", "method": {"name": "r²SCAN, with Löwdin's projections of the states", "program": "our DFT code", "known_error": "In our tests on 61 crystals, our DFT code and VASP agreed within 0.05 eV on a centre and 1 point on a share nine times in ten, but another choice of orbitals often changes a share by 10 to 60% of itself, and typically moves a centre by 0.1 eV, or by 0.3 for an early metal's d and 0.7 for a metal's p."}, "notes": ["Our DFT code projects the states on free atoms' orbitals, made orthogonal by Löwdin's method, and our own script averages over energy, so counts and shares are approximate.", "A shell's centre is the mean energy of the middle 80% of its filled states, over all its element's atoms, and its marks are the means around their 10% and 90% points. Its count includes its share of the bonds, so a formally empty shell has one too.", "Energies are from the Fermi level, and states are counted down to −17 eV. A shell may have gaps between its marks, so its centre is a mean and needn't be a level. Weight in a distant band can pull a mark far out, and the centre too.", "Densities of states are of both spins, and are converged to about 5%, except beside narrow peaks and in dips. Those at the Fermi level are averaged over about 0.1 eV, so beside a steep edge they take in its tail.", "The rest of the states lies in shells that aren't named, such as most elements' outer s, or in no orbital, as between the atoms. Most metals' empty p shells aren't projected on, so their neighbours' counts and shares take in part of that weight.", "The d shell of Sc is wide enough to take in part of the neighbours' states, so its weight in the filled states and at the Fermi level can be too high."], "caution": "The crystal's structure or ground state is in some doubt; see the notes after the results.", "structure": {"cell": {"a": 3.531, "c": 10.948}, "sites": [["Sc", "2g", 0, 0, 0.1736], ["Mg", "1c", 0.5, 0.5, 0], ["Mg", "2h", 0.5, 0.5, 0.3373], ["Zr", "1b", 0, 0, 0.5]], "relaxed_in": "r²SCAN", "starting_structure": "a calculated one from the Alexandria database"}, "values": {"filled_shells": {"Sc 3d": {"electrons_per_atom": 2.0, "centre_eV": -0.91, "lower_mark_eV": -2.5, "upper_mark_eV": -0.1}, "Zr 4d": {"electrons_per_atom": 3.6, "centre_eV": -1.11, "lower_mark_eV": -2.7, "upper_mark_eV": -0.2}}, "states_at_the_fermi_level_per_eV_per_atom": 0.76, "mean_states_per_eV_per_atom_in_ranges_from_the_fermi_level": {"−1.5 to 0 eV": 0.91, "−0.3 to 0 eV": 1.18, "0 to 0.3 eV": 0.74, "0 to 1.5 eV": 0.87}, "shares_at_the_fermi_level_percent": {"Sc 3d": 53, "Zr 4d": 24, "the rest": 23}, "states_at_the_fermi_level_per_eV_per_atom_of_its_element": {"Sc 3d": 1.19, "Zr 4d": 1.09}}, "ground_state": {"method": "r²SCAN", "program": "our DFT code", "energy_above_hull_meV_per_atom": 54, "magnetic_order": "ferromagnetic", "kind_of_order_is_decided_in_this_method": false}, "notes_on_the_results": {"notes": ["Within 1.5 eV of the Fermi level the density of states, per eV and atom and averaged over about 0.1 eV, is highest (1.70) at the upper end of that range. Within 1.5 eV of the Fermi level it is lowest (0.48) at the lower end of that range.", "The remaining notes are on the crystal's structure and ground state.", "The magnetic order is undecided, since the lowest states are too close to rank with confidence. DFT often gives a metal weak moments that the real one lacks, so this one's may not be real."]}, "run_times": {"this_property": ["Our DFT code, r²SCAN single point with density of states (6 atoms, 400 k-points, 2,166-point k-mesh for the density of states, spin-polarised): 21 s on 16 vCPUs (AMD EPYC)."]}}